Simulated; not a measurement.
{"series": "Responses to fields and strains: AlN with 8 Ca on cation sites and 8 X on cation sites, in a cell of 48 formula units, as a film at +2% strain", "what_changes": "the element X", "about": "These values are gathered from the members' own records, and the series may have further members that aren't given here. A pair of members is compared in the methods that have both. The methods disagree on it if two put it in opposite orders, each by more than any stated margin, and it's otherwise too close to tell if one is within that margin. Signs are counted likewise. A percentage is null where the mean size is within the margin. Agreement between methods doesn't show that they're right.", "quantities": [{"quantity": "the wurtzite phase's static permittivity along c", "methods_and_checks": ["DFT, for one domain at 0 K, from structures that the learned potential PET-MAD proposed. Each functional has its own relaxations. Against measurements, the static permittivity of stress-free cells in r²SCAN+rVV10 had errors of −35 to +15% (9 values) in AlN and its alloys."], "members": [{"member": "Ti", "r²SCAN+rVV10": 13.05, "r²SCAN": 13.2, "PBEsol": 14.12, "LDA": 13.78}, {"member": "Zr", "r²SCAN+rVV10": 13.97, "r²SCAN": 14.16, "PBEsol": 15.04, "LDA": 14.72}, {"member": "Hf", "r²SCAN+rVV10": 13.11, "r²SCAN": 13.28, "PBEsol": 14.11, "LDA": 13.79}, {"member": "Si", "r²SCAN+rVV10": 10.73, "r²SCAN": 10.87, "PBEsol": 11.51, "LDA": 11.16}], "agreement": {"margin": 0.05, "all methods": {"on_each_member's_sign": {"agree": 4, "disagree": 0}, "on_each_pair's_order": {"agree": 5, "disagree": 0, "too_close_to_tell": 1}}, "r²SCAN against r²SCAN+rVV10": {"on_each_member's_sign": {"agree": 4, "disagree": 0}, "on_each_pair's_order": {"agree": 6, "disagree": 0}, "mean_difference": 0.162, "mean_absolute_difference_as_percent_of_the_mean_size": 1.3, "mean_absolute_difference_in_changes_between_members_as_percent_of_their_mean_size": 1.7}, "PBEsol against r²SCAN+rVV10": {"on_each_member's_sign": {"agree": 4, "disagree": 0}, "on_each_pair's_order": {"agree": 5, "disagree": 0, "too_close_to_tell": 1}, "mean_difference": 0.98, "mean_absolute_difference_as_percent_of_the_mean_size": 7.7, "mean_absolute_difference_in_changes_between_members_as_percent_of_their_mean_size": 9.6}, "LDA against r²SCAN+rVV10": {"on_each_member's_sign": {"agree": 4, "disagree": 0}, "on_each_pair's_order": {"agree": 5, "disagree": 0, "too_close_to_tell": 1}, "mean_difference": 0.647, "mean_absolute_difference_as_percent_of_the_mean_size": 5.1, "mean_absolute_difference_in_changes_between_members_as_percent_of_their_mean_size": 10.3}}}, {"quantity": "the wurtzite phase's e33, in C/m²", "methods_and_checks": ["DFT, for one domain at 0 K, from structures that the learned potential PET-MAD proposed. Each functional has its own relaxations. Against measurements, the constants e of stress-free cells in r²SCAN+rVV10 had errors of −13 to +24% (14 values) in AlN and its alloys."], "members": [{"member": "Ti", "r²SCAN+rVV10": 1.94, "r²SCAN": 1.83, "PBEsol": 2.11, "LDA": 2.27}, {"member": "Zr", "r²SCAN+rVV10": 2.26, "r²SCAN": 2.14, "PBEsol": 2.46, "LDA": 2.64}, {"member": "Hf", "r²SCAN+rVV10": 2.23, "r²SCAN": 2.11, "PBEsol": 2.41, "LDA": 2.58}, {"member": "Si", "r²SCAN+rVV10": 1.48, "r²SCAN": 1.38, "PBEsol": 1.62, "LDA": 1.73}], "agreement": {"margin": 0.015, "all methods": {"on_each_member's_sign": {"agree": 4, "disagree": 0}, "on_each_pair's_order": {"agree": 6, "disagree": 0}}, "r²SCAN against r²SCAN+rVV10": {"on_each_member's_sign": {"agree": 4, "disagree": 0}, "on_each_pair's_order": {"agree": 6, "disagree": 0}, "mean_difference": -0.112, "mean_absolute_difference_as_percent_of_the_mean_size": 5.7, "mean_absolute_difference_in_changes_between_members_as_percent_of_their_mean_size": 2.7}, "PBEsol against r²SCAN+rVV10": {"on_each_member's_sign": {"agree": 4, "disagree": 0}, "on_each_pair's_order": {"agree": 6, "disagree": 0}, "mean_difference": 0.173, "mean_absolute_difference_as_percent_of_the_mean_size": 8.7, "mean_absolute_difference_in_changes_between_members_as_percent_of_their_mean_size": 7.2}, "LDA against r²SCAN+rVV10": {"on_each_member's_sign": {"agree": 4, "disagree": 0}, "on_each_pair's_order": {"agree": 6, "disagree": 0}, "mean_difference": 0.328, "mean_absolute_difference_as_percent_of_the_mean_size": 16.6, "mean_absolute_difference_in_changes_between_members_as_percent_of_their_mean_size": 15.6}}}, {"quantity": "the wurtzite phase's d33 with its plane clamped, in pm/V", "methods_and_checks": ["DFT, for one domain at 0 K, from structures that the learned potential PET-MAD proposed. Each functional has its own relaxations. Against measurements, the constants d of stress-free cells in r²SCAN+rVV10 had errors of −22 to +28% (9 values) in AlN and its alloys."], "members": [{"member": "Ti", "r²SCAN+rVV10": 9.43, "r²SCAN": 8.88, "PBEsol": 11.55, "LDA": 12.06}, {"member": "Zr", "r²SCAN+rVV10": 12.12, "r²SCAN": 11.38, "PBEsol": 14.89, "LDA": 15.57}, {"member": "Hf", "r²SCAN+rVV10": 11.85, "r²SCAN": 11.12, "PBEsol": 14.34, "LDA": 14.93}, {"member": "Si", "r²SCAN+rVV10": 5.56, "r²SCAN": 5.22, "PBEsol": 6.66, "LDA": 6.78}], "agreement": {"margin": 0.05, "all methods": {"on_each_member's_sign": {"agree": 4, "disagree": 0}, "on_each_pair's_order": {"agree": 6, "disagree": 0}}, "r²SCAN against r²SCAN+rVV10": {"on_each_member's_sign": {"agree": 4, "disagree": 0}, "on_each_pair's_order": {"agree": 6, "disagree": 0}, "mean_difference": -0.59, "mean_absolute_difference_as_percent_of_the_mean_size": 6.1, "mean_absolute_difference_in_changes_between_members_as_percent_of_their_mean_size": 6.2}, "PBEsol against r²SCAN+rVV10": {"on_each_member's_sign": {"agree": 4, "disagree": 0}, "on_each_pair's_order": {"agree": 6, "disagree": 0}, "mean_difference": 2.12, "mean_absolute_difference_as_percent_of_the_mean_size": 21.8, "mean_absolute_difference_in_changes_between_members_as_percent_of_their_mean_size": 24.3}, "LDA against r²SCAN+rVV10": {"on_each_member's_sign": {"agree": 4, "disagree": 0}, "on_each_pair's_order": {"agree": 6, "disagree": 0}, "mean_difference": 2.6, "mean_absolute_difference_as_percent_of_the_mean_size": 26.6, "mean_absolute_difference_in_changes_between_members_as_percent_of_their_mean_size": 32.3}}}, {"quantity": "the wurtzite phase's thickness coupling kt², in %", "methods_and_checks": ["DFT, for one domain at 0 K, from structures that the learned potential PET-MAD proposed. Each functional has its own relaxations. Against measurements, the coupling of stress-free cells in r²SCAN+rVV10 had errors of −4 to +94% (7 values) in AlN and its alloys."], "members": [{"member": "Ti", "r²SCAN+rVV10": 13.7, "r²SCAN": 12.2, "PBEsol": 16.3, "LDA": 18.3}, {"member": "Zr", "r²SCAN+rVV10": 18.2, "r²SCAN": 16.2, "PBEsol": 21.6, "LDA": 24.0}, {"member": "Hf", "r²SCAN+rVV10": 18.6, "r²SCAN": 16.6, "PBEsol": 21.6, "LDA": 24.0}, {"member": "Si", "r²SCAN+rVV10": 8.0, "r²SCAN": 7.0, "PBEsol": 9.6, "LDA": 10.6}], "agreement": {"margin": 0.15, "all methods": {"on_each_member's_sign": {"agree": 4, "disagree": 0}, "on_each_pair's_order": {"agree": 5, "disagree": 0, "too_close_to_tell": 1}}, "r²SCAN against r²SCAN+rVV10": {"on_each_member's_sign": {"agree": 4, "disagree": 0}, "on_each_pair's_order": {"agree": 6, "disagree": 0}, "mean_difference": -1.62, "mean_absolute_difference_as_percent_of_the_mean_size": 11.1, "mean_absolute_difference_in_changes_between_members_as_percent_of_their_mean_size": 9.6}, "PBEsol against r²SCAN+rVV10": {"on_each_member's_sign": {"agree": 4, "disagree": 0}, "on_each_pair's_order": {"agree": 5, "disagree": 0, "too_close_to_tell": 1}, "mean_difference": 2.65, "mean_absolute_difference_as_percent_of_the_mean_size": 18.1, "mean_absolute_difference_in_changes_between_members_as_percent_of_their_mean_size": 16.0}, "LDA against r²SCAN+rVV10": {"on_each_member's_sign": {"agree": 4, "disagree": 0}, "on_each_pair's_order": {"agree": 5, "disagree": 0, "too_close_to_tell": 1}, "mean_difference": 4.6, "mean_absolute_difference_as_percent_of_the_mean_size": 31.5, "mean_absolute_difference_in_changes_between_members_as_percent_of_their_mean_size": 28.7}}}, {"quantity": "the wurtzite phase's C33, in GPa", "methods_and_checks": ["DFT, for one domain at 0 K, from structures that the learned potential PET-MAD proposed. Each functional has its own relaxations. Against measurements, the stiffness of stress-free cells in r²SCAN+rVV10 had errors of −16 to +14% (19 values) in AlN and its alloys."], "members": [{"member": "Ti", "r²SCAN+rVV10": 205.0, "r²SCAN": 206.0, "PBEsol": 183.0, "LDA": 188.0}, {"member": "Zr", "r²SCAN+rVV10": 187.0, "r²SCAN": 188.0, "PBEsol": 165.0, "LDA": 170.0}, {"member": "Hf", "r²SCAN+rVV10": 189.0, "r²SCAN": 190.0, "PBEsol": 168.0, "LDA": 173.0}, {"member": "Si", "r²SCAN+rVV10": 266.0, "r²SCAN": 263.0, "PBEsol": 243.0, "LDA": 255.0}], "agreement": {"margin": 1.5, "all methods": {"on_each_member's_sign": {"agree": 4, "disagree": 0}, "on_each_pair's_order": {"agree": 6, "disagree": 0}}, "r²SCAN against r²SCAN+rVV10": {"on_each_member's_sign": {"agree": 4, "disagree": 0}, "on_each_pair's_order": {"agree": 6, "disagree": 0}, "mean_difference": 0.0, "mean_absolute_difference_as_percent_of_the_mean_size": 0.7, "mean_absolute_difference_in_changes_between_members_as_percent_of_their_mean_size": 4.7}, "PBEsol against r²SCAN+rVV10": {"on_each_member's_sign": {"agree": 4, "disagree": 0}, "on_each_pair's_order": {"agree": 6, "disagree": 0}, "mean_difference": -22.0, "mean_absolute_difference_as_percent_of_the_mean_size": 10.4, "mean_absolute_difference_in_changes_between_members_as_percent_of_their_mean_size": 2.4}, "LDA against r²SCAN+rVV10": {"on_each_member's_sign": {"agree": 4, "disagree": 0}, "on_each_pair's_order": {"agree": 6, "disagree": 0}, "mean_difference": -15.2, "mean_absolute_difference_as_percent_of_the_mean_size": 7.2, "mean_absolute_difference_in_changes_between_members_as_percent_of_their_mean_size": 7.5}}}]}